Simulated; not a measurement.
{"formula": "NaAl(CO3)(OH)2", "space_group": "Imma", "property": "electric field gradients and quadrupole couplings", "method": {"name": "r²SCAN", "program": "dft", "known_error": "In our tests on 74 crystals, 83 quadrupole couplings of various elements lay typically 10% from the measured ones, and within 25% four times in five, though small ones can be far off."}, "notes": ["The gradients are for atoms at rest. Vzz is the tensor's principal value of largest size. A coupling is the size of eQVzz/h, for the isotope's tabulated quadrupole moment Q (Stone, IAEA, INDC(NDS)-0833, 2021). A site's number counts its element's sites in the structure's order.", "Our tests had no ²H. Where water or a CH₃, NH₃ or NH₄ group turns, a measured coupling is an average, and can be far smaller.", "The remaining notes are on the crystal's structure and ground state.", "The gap in r²SCAN is typically 20 to 30% too narrow, by our tests."], "structure": {"cell": {"a": 5.578, "b": 6.729, "c": 10.381}, "sites": [["Na", "4a", 0, 0, 0], ["Al", "4c", 0.25, 0.25, 0.25], ["H", "8h", 0, 0.0503, 0.72], ["C", "4e", 0, 0.25, 0.4982], ["O", "4e", 0, 0.25, 0.6192], ["O", "8h", 0, 0.0676, 0.2246], ["O", "8i", 0.2018, 0.25, 0.4351]], "relaxed_in": "r²SCAN", "starting_structure": "a measured one from the Crystallography Open Database"}, "values": {"sites": {"Na": {"Vzz_1e21_V_per_m2": -1.49, "asymmetry": 0.45, "isotope": "23Na", "quadrupole_coupling_size_MHz": 3.75, "highest_NQR_line_MHz": 1.94}, "Al": {"Vzz_1e21_V_per_m2": 1.76, "asymmetry": 0.34, "Vzz_axis": "along c (towards a neighbouring O)", "isotope": "27Al", "quadrupole_coupling_size_MHz": 6.25, "highest_NQR_line_MHz": 1.83}, "H": {"Vzz_1e21_V_per_m2": 3.41, "asymmetry": 0.02, "isotope": "2H", "quadrupole_coupling_size_MHz": 0.235, "highest_NQR_line_MHz": 0.178}, "C": {"Vzz_1e21_V_per_m2": 2.87, "asymmetry": 0.46}, "O1": {"Vzz_1e21_V_per_m2": -14.2, "asymmetry": 0.67, "isotope": "17O", "quadrupole_coupling_size_MHz": 8.77, "highest_NQR_line_MHz": 2.45}, "O2": {"Vzz_1e21_V_per_m2": 10.0, "asymmetry": 0.43, "isotope": "17O", "quadrupole_coupling_size_MHz": 6.22, "highest_NQR_line_MHz": 1.8}, "O3": {"Vzz_1e21_V_per_m2": 12.8, "asymmetry": 0.57, "isotope": "17O", "quadrupole_coupling_size_MHz": 7.93, "highest_NQR_line_MHz": 2.25}}}, "ground_state": {"method": "r²SCAN", "program": "dft", "energy_above_hull_meV_per_atom": 0, "magnetic_order": "none"}, "notes_on_the_results": {"notes": ["By Löwdin's projections, Al's p orbital along the axis of Vzz holds 0.42 electrons, and the two across it 0.40 each on average. These counts move charge from anions to cations, so they compare only between sites with like neighbours, and to about 0.03 electron. In our tests an imbalance of under 0.2 electron followed the gradient poorly."]}, "run_times": {"this_property": ["r²SCAN single point with electric field gradients (20 atoms, 240 k-points): 12 s on 4 vCPUs (AMD EPYC).", "r²SCAN single point (20 atoms, 240 k-points): 26 s on 4 vCPUs (AMD EPYC).", "Together these used 2.5 vCPU-minutes."]}}